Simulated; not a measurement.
{"formula": "BiSiF7", "space_group": "P2_1", "property": "dielectric response", "method": {"name": "r²SCAN perturbation theory, at 0 K", "program": "dft", "known_error": "In our tests of r²SCAN on salts of Pb or Bi, without spin–orbit coupling, the static permittivity was typically 17% from the measured one and up to 68% (12 crystals), and no electronic permittivity under 10 was compared with a measurement."}, "notes": ["r²SCAN can greatly overstate the polar distortion of a salt of Pb or Bi, and the frequencies and the static permittivity may then be well off.", "The indices and the reflectance, at normal incidence, hold well below the gap and above the vibrations, and the polarisability is by Clausius and Mossotti's relation. A single permittivity is a mean over directions, and the single index and the reflectance follow from the mean electronic permittivity. The principal indices are listed lowest first, and the birefringence is their spread.", "Tensors have x along a and y in the plane of a and b, and a Born tensor is that of the atom at its site's listed position, with a row for each direction of the field. An element's sites are numbered in the structure's order.", "The listed frequencies are harmonic, at Γ and transverse, with each degenerate set given once. Stability away from Γ wasn't calculated.", "The static permittivity is for a cell that keeps its shape, so it leaves out any part from a piezoelectric strain.", "The remaining notes are on the crystal's structure and ground state.", "Without spin–orbit coupling, the gap in r²SCAN of a compound of Pb, Bi or Po can be far wider than the real one, as it is in PbTe and Bi₂Te₃.", "With spin–orbit coupling a gap in r²SCAN is usually too narrow, so it needn't be nearer the real one than the gap without."], "structure": {"cell": {"a": 5.915, "b": 5.185, "c": 7.864, "beta": 100.4}, "sites": [["Bi", "2a", 0.1689, 0, 0.1841], ["Si", "2a", 0.2996, 0.0233, 0.7174], ["F", "2a", 0.0681, 0.8357, 0.7176], ["F", "2a", 0.1031, 0.6301, 0.0387], ["F", "2a", 0.127, 0.2921, 0.7105], ["F", "2a", 0.2535, 0.0156, 0.5013], ["F", "2a", 0.3488, 0.0452, 0.9386], ["F", "2a", 0.4739, 0.7227, 0.2852], ["F", "2a", 0.4752, 0.7674, 0.732]], "relaxed_in": "r²SCAN", "starting_structure": "a guess, made by putting other elements into another crystal's structure, and relaxing or resizing it with learned potentials"}, "values": {"static_permittivity": 11.0, "electronic_permittivity": 2.42, "ionic_permittivity": 8.59, "refractive_index": 1.56, "principal_refractive_indices": [1.549, 1.551, 1.565], "birefringence": 0.016, "reflectance_below_the_gap": 0.047, "electronic_polarisability_Å3_per_formula_unit": 9.09, "static_permittivity_tensor": [[11.3, 0, 0.5], [0, 10.8, 0], [0.5, 0, 10.9]], "electronic_permittivity_tensor": [[2.42, 0, 0.02], [0, 2.4, 0], [0.02, 0, 2.43]], "born_charges_e": [{"site": "Bi", "mean": 4.4, "tensor": [[4.42, -0.07, 0.21], [-0.27, 4.24, -0.06], [0.14, 0.27, 4.55]]}, {"site": "Si", "mean": 4.2, "tensor": [[4.3, -0.29, -0.26], [0.2, 4.13, -0.06], [-0.02, 0.15, 4.16]]}, {"site": "F1", "mean": -1.16, "tensor": [[-1.39, -0.6, 0.15], [-0.78, -1.34, 0.12], [0.27, 0.21, -0.76]]}, {"site": "F2", "mean": -1.33, "tensor": [[-0.86, -0.41, -0.56], [-0.42, -1.66, -0.91], [-0.51, -0.79, -1.47]]}, {"site": "F3", "mean": -1.21, "tensor": [[-1.52, 0.81, 0.23], [0.7, -1.36, -0.11], [0.31, -0.22, -0.74]]}, {"site": "F4", "mean": -1.3, "tensor": [[-0.7, 0.03, -0.06], [-0.04, -0.67, -0.04], [0.01, -0.07, -2.53]]}, {"site": "F5", "mean": -1.12, "tensor": [[-0.96, 0, 0.64], [-0.05, -0.67, 0.08], [0.33, -0.01, -1.72]]}, {"site": "F6", "mean": -1.29, "tensor": [[-1.79, 0.87, -0.19], [0.85, -1.34, 0.14], [-0.33, 0.26, -0.76]]}, {"site": "F7", "mean": -1.19, "tensor": [[-1.49, 0.76, -0.15], [0.69, -1.35, 0.16], [-0.22, 0.17, -0.73]]}], "infrared_active_frequencies_cm-1": [59, 65, 71, 76, 86, 93, 105, 111, 119, 126, 130, 135, 144, 148, 157, 209, 221, 229, 241, 246, 248, 265, 272, 278, 286, 329, 340, 368, 377, 388, 389, 392, 397, 439, 456, 465, 469, 470, 473, 483, 486, 490, 559, 652, 661, 683, 692, 695, 701, 707, 714], "permittivity_that_each_adds": [0.01, 0.04, 0.03, 0.12, 0.16, 0.08, 1.33, 1.28, 0.0, 0.26, 1.05, 0.33, 1.64, 0.37, 0.01, 0.02, 0.05, 0.15, 0.0, 0.02, 0.08, 0.0, 0.01, 0.02, 0.0, 0.2, 0.25, 0.0, 0.0, 0.02, 0.01, 0.02, 0.0, 0.02, 0.03, 0.0, 0.03, 0.01, 0.01, 0.0, 0.0, 0.0, 0.04, 0.1, 0.23, 0.12, 0.06, 0.26, 0.01, 0.11, 0.0], "other_optical_frequencies_cm-1": [], "highest_polar_longitudinal_frequency_cm-1": 834}, "ground_state": {"method": "r²SCAN", "program": "dft", "energy_above_hull_meV_per_atom": 0, "magnetic_order": "none"}, "notes_on_the_results": {"notes": ["Of the 8.59 that the ions add to the mean permittivity, 1.64 comes from the vibration at 144 cm⁻¹ (kinetic energy 64% F and 32% Bi), 1.33 from that at 105 cm⁻¹ (62% F and 33% Bi) and 1.28 from that at 111 cm⁻¹ (53% F and 40% Bi). The lowest vibration that adds 0.1 or more is at 76 cm⁻¹ (70% F and 26% Bi), and adds 0.12. The polar vibrations' mean frequency, weighted by what each adds and taken over inverse squares, is 133 cm⁻¹.", "The lowest optical vibration's kinetic energy is 91% F, and the highest one's 66% F and 34% Si."]}, "run_times": {"this_property": ["r²SCAN DFPT Γ-point phonons, permittivity and Born charges with their ground state (18 atoms, 48 k-points, further k-points of its own for the field's response): 45 s on 16 vCPUs (AMD EPYC)."]}}